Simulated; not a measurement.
{"formula": "La2O2Se", "space_group": "I4/mmm", "property": "relaxed structure and formation energy", "method": {"name": "r²SCAN", "program": "dft", "known_error": "On oxides and halides in our tests, it missed measured formation enthalpies by 0.07 eV per atom and volumes by 1% on average. Its competing phases and elements may have used any of our builds. Put on one zero, their energies agreed within 0.13 meV per atom in nine of ten, but about one magnetic run in fifty ended in another state."}, "notes": ["A learned potential took the relaxation's first steps, and DFT finished it. No distortion of lower symmetry was looked for, except any that an order of spins or orbitals brings, so the crystal may be unstable against one.", "The hull is built from a list of measured and predicted phases of these elements, in the same method. Most of those were relaxed by a learned potential and then loosely by DFT, which in a few left the potential's cell as it was.", "The formation energy is relative to double hcp La, O₂ molecules and trigonal Se.", "The gap in r²SCAN is typically 20 to 30% too narrow, by our tests."], "values": {"formation_energy_eV_per_atom": -3.392, "energy_above_hull_meV_per_atom": 0, "cohesive_energy_eV_per_atom": 6.61, "band_gap_eV": 2.95, "gap_is_direct": false, "least_direct_gap_eV": 3.0, "density_g_per_cm3": 6.24, "volume_Å3_per_atom": 20.69, "magnetic_order": "none", "dimensions_of_bonding": 3, "is_polar": false, "nearest_neighbours_Å": {"La–O": 2.37, "La–Se": 3.45}, "neighbours": {"La": "4 O at 2.37 Å, 4 Se at 3.45 Å and 5 La (4 at 3.78 and 1 at 3.90 Å) [LaO₄Se₄ square antiprism]", "O": "4 La at 2.37 Å", "Se": "8 La at 3.45 Å"}, "lowest_mixture_of_other_formulas": [{"formula": "La2O3", "space_group": "P-3m1", "share_of_atoms": 0.5, "formation_energy_eV_per_atom": -3.683, "structure_is_from": "the Materials Project"}, {"formula": "La2OSe2", "space_group": "P2_1/c", "share_of_atoms": 0.5, "formation_energy_eV_per_atom": -2.876, "structure_is_from": "the Materials Project"}], "energy_above_that_mixture_meV_per_atom": -113}, "measured": ["Measured on La2SeO2 (P-3m1): volume 20.44 Å³/atom (diffraction)."], "structure": {"cell": {"a": 4.024, "c": 12.777}, "sites": [["La", "4e", 0, 0, 0.3473], ["O", "4d", 0, 0.5, 0.25], ["Se", "2a", 0, 0, 0]], "relaxed_in": "r²SCAN", "before_relaxation": {"source": "a calculated one from the Alexandria database", "space_group": "I4/mmm", "cell": {"a": 4.033, "c": 12.822}, "sites": [["La", "4e", 0, 0, 0.347], ["O", "4d", 0, 0.5, 0.25], ["Se", "2a", 0, 0, 0]]}}, "notes_on_the_results": {"notes": ["Through its 4 O and 4 Se, La shares faces with 5 La, edges with 8 La, and corners with 8 La.", "Another structure of this formula, a measured one (COD 2310832) in space group P-3m1, lies 3 meV per atom below the crystal, which counts as a tie, and has nearly the same volume.", "The relaxed crystal is itself among the listed phases, one built by analogy with a form of La₂O₂Te.", "No moments survive from a start with parallel spins.", "The band gap is indirect, from Γ to the zone-boundary point k = (0, 0, 1). The least direct gap lies at Γ. Here k is in the reciprocal axes of the conventional cell."]}, "run_times": {"relaxation_and_ground_state": ["The learned potential PET-MAD, first guess at the structure, which DFT may not use (5 atoms): 14 s on 4 vCPUs (AMD EPYC).", "r²SCAN single point, 2 runs (5 atoms): 6 s (100 k-points, spin-polarised) and 7 s (400 k-points) on 4 vCPUs (AMD EPYC).", "r²SCAN relaxation (5 atoms, 100 k-points, 5 steps): 7 s on 4 vCPUs (AMD EPYC).", "r²SCAN single point with band energies, 3 runs (5 atoms, 100 k-points): from 4 s (bands at 6 k-points) to 7 s (bands at 60 k-points) on 4 vCPUs (AMD EPYC), summing to 16 s.", "Together these used 3.3 vCPU-minutes."]}}